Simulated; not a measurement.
{"material": "amorphous Si₀.₆P₀.₄O₂.₂ on GaN", "family": "amorphous insulators on GaN and silicon carbide", "design": {"channel": "GaN", "host": "Si", "guest": "P", "share": 0.4, "nitrogen": 0}, "what": "band alignment of amorphous Si₀.₆P₀.₄O₂.₂ on GaN(0001)", "method": "The line-up is the mean of 10 stacks in r²SCAN, and the insulator's edges are the median of 6 vibrating cells in dielectric-dependent PBE0. All were quenched with the learned potential PET-MAD. The channel's edges are HSE06's, with spin–orbit coupling. The code is our DFT code, but for the channel's lattice and spin–orbit shift and the permittivity, which are VASP's. The interfaces are abrupt, with no interlayer. A stack has a gap if r²SCAN gives it over 0.3 eV at its one k-point. The others are averaged in, and the barriers are unsound if they are the majority. The optical permittivity is from r²SCAN in VASP.", "check_against_measurements": {"summary": "Barriers for holes were compared with 18 photoemission values from three groups, mostly of simple oxides on GaN. A change of insulator within one group's values was 0.63 eV off, against 1.03 eV for predicting no change, but among the metal oxides alone it was hardly better than predicting no change. Barriers for electrons failed the same check (1.6 eV off, no better than no change), and oxynitrides, the interface's own dipole and the other properties are unchecked.", "properties": {"barrier for holes": {"bar": "missed, with an error in a change of 0.63 eV, where 0.5 was allowed and predicting no change gives 1.03", "least_change_taken_as_resolved": "0.65 eV"}}, "failed": {"barrier for electrons": "an error in a change of 1.63 eV, against a bar of 0.50 and 1.60 for predicting no change"}}, "known_limit": "Against 12 measured cases on GaN and SiC, ten of this method's conduction edges were within about 0.8 eV, as often high as low. MgO's was about 3 eV too low, and that of an oxide of Al and Ti 1.5 eV too high. So a change in the barrier for electrons between insulators was no better than predicting none.", "caveats": ["By our own rule, a cell is partly crystallised if its cations' strongest Bragg peak is over half a perfect crystal's. Glassy ones have 0.15 to 0.4 of it, and some lie between.", "The hybrid's gaps of these glasses can miss those of real films by about 2 eV either way. Silica's is 9.9 eV against a measured 8.9 (Afanas'ev and Stesmans, 2000), and MgO's barriers on GaN are 2.3 eV for holes and 0.1 for electrons, against a measured 1.2 and 2.8 (Supardan and colleagues, 2019)."], "against_photoemission": "This very pair wasn't compared. In the check's SiO₂ on GaN, the barrier for holes is within 0.1 eV of the median of 2 series of measurements (whose values span 1.2 eV). This design may miss by another amount.", "percent_of_stacks_with_a_gap": 60.0, "channel_gap_ev": 3.154, "values": {"electron_barrier_ev": 4.145, "hole_barrier_ev": 2.465, "insulator_gap_ev": 9.764, "density_g_cm3": 2.073, "optical_permittivity": 2.036}, "standard_errors_of_sampling": {"electron_barrier_ev": 0.187, "hole_barrier_ev": 0.214, "insulator_gap_ev": 0.191, "density_g_cm3": 0.064, "optical_permittivity": 0.044}, "partly_crystallised_but_counted_with_the_rest": {"stacks": "0 of 10", "cells_of_the_glass": "0 of 6"}, "definitions": "The barrier for holes is the channel's valence edge less the insulator's, and that for electrons is the insulator's conduction edge less the channel's. By our own rule, the glass's valence edge passes over one filled level for every 20 anions, which in oxides usually puts it 0.2 to 0.7 eV under the highest, and with nitrogen can put it further. Its conduction edge passes over up to as many empty levels that are spread over fewer than ten atoms.", "run_times": ["r²SCAN and HSE06 on the channel's crystal in our DFT code (4 atoms): 11 s on 16 vCPUs (Intel Xeon).", "melt, quench and vibrations of the glass with PET-MAD, 6 runs (112 atoms): 1,747 to 2,928 s each on 4 vCPUs (AMD EPYC).", "r²SCAN relaxation of the glass in our DFT code, 6 runs (112 atoms): 203 to 771 s each on 16 vCPUs (AMD EPYC, Intel Xeon).", "levels of the glass in our DFT code, once with HSE06 and twice with dielectric-dependent PBE0, 6 runs (112 atoms): 220 to 717 s each on 16 vCPUs (AMD EPYC, Intel Xeon).", "melt and quench of the insulator on the channel with PET-MAD, 10 runs (289 atoms): 1,293 to 3,683 s each on 16 vCPUs (AMD EPYC).", "r²SCAN relaxation of the stack in our DFT code, 10 runs (379 atoms): 334 to 2,213 s each on 16 vCPUs (AMD EPYC, Intel Xeon)."]}